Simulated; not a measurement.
{"material": "Ni₂B on GaN(000-1)", "family": "contacts to nitride semiconductors", "design": {"semiconductor": "GaN", "face": "(000-1)", "contact": "Ni2B"}, "name": "Ni₂B on GaN(000-1)", "semiconductor": "GaN", "semiconductor_face": "(000-1)", "contact": "Ni2B", "contact_structure": "relaxed from COD 1511265", "contact_space_group": "I4/mcm", "spin": "none, so any magnetic order is left out", "terminating_element": null, "segregated_element": null, "method": "Periodic cells of alternating semiconductor and contact, each with two interfaces and its own orientation of the contact, which takes the strain. The learned potential PET-MAD chose each cell's endings and arrangement. Our DFT code then relaxed all but the semiconductor's middle in r²SCAN (PAW, 480 eV). A barrier joins r²SCAN's Fermi level to the bulk's HSE06 band edges through the electrostatic potential in that middle, with spin–orbit coupling in the valence edge. It is the named face's, and the interface energy is the mean of that face's and the opposite one's. The interface energy is against the bulk semiconductor and the strained contact, whose strain energy is the learned potential's, at the chemical potentials given, which are in the middle of any range that is left free, and against the pure element for any added atoms. That with no reservoir has each cell at the potentials that favour it least, of those that the two crystals allow. A relaxation has settled once its forces are under 0.12 eV/Å and the next step promises under 0.03 eV, or once they are under 0.35 eV/Å and two steps have gained under 0.03 eV.", "check_against_measurements": {"summary": "This method failed its comparison with measurements on such contacts. Against published electron barriers of 13 contacts on GaN and AlN, it was 1.16 eV off (root mean square), though studies of n-type and p-type layers differ by more than that among themselves. Within one study, the difference between two contacts was 1.00 eV off, which is worse than the 0.42 eV of predicting none. AlGaN₂, BN, most compounds and interface energies are unchecked. That comparison came before the search was made to favour stoichiometric faces, and a rerun of most of its cases was still worse than predicting none. The calculated gaps of GaN and AlN are 3.15 and 5.61 eV, against a measured 3.43 (Liu et al., MRS Proceedings) and 6.02 (Physical Review B 82, 075208, 2010). So these values are this method's, and aren't known to be a real contact's.", "properties": {}}, "notes": ["on this polar face the barrier is rough, as the potential's slope in the semiconductor's middle is followed in a straight line to the face", "every interface is clean and at 0 K; the search lets the outer 3 to 4 Å of each crystal mix, which for a reactive metal can take up most or all of the contact, as that may be only 11 Å thick", "the search is short and can miss the lowest arrangement, and the barriers have no image lowering or band bending", "the k-mesh is shifted to leave out the zone's centre, so states at a band's very edge aren't sampled; a negative barrier means that the Fermi level lies in the band, and its size is rough", "VASP supplied the band edges' small steps from the k-mesh to the true extrema, and the spin–orbit shift", "in choosing the cells, any more or less N than a stoichiometric face has was priced at whichever end of the semiconductor's range of chemical potentials favours it least", "the search could add or remove outer atoms, so the element that meets the contact needn't be the one that usually ends this face"], "electron_barrier_eV": 0.53, "hole_barrier_eV": 2.62, "hse06_band_gap_eV": 3.15, "interface_energy_J_per_m2": 2.0, "interface_energy_with_no_reservoir_J_per_m2": 2.06, "values_are": "means over the cells", "cells_without_a_result": 0, "barrier_standard_error_eV": 0.22, "barrier_standard_error_is": "from these cells' scatter", "chemical_potentials_against_the_elements_eV": {"Ga": -0.65, "N": -0.65, "Ni": -0.22, "B": -0.43}, "cells": [{"contact_face": "(211)", "contact_strains_percent": [4.8, -3.8], "area_angstrom2": 52.8, "formula": "B30Ga54N54Ni56", "electron_barrier_eV": 0.97, "hole_barrier_eV": 2.18, "interface_energy_J_per_m2": 2.0, "rough_electron_barrier_at_the_opposite_face_eV": 1.15, "k_mesh": [4, 4, 1], "largest_force_eV_per_angstrom": 0.102, "relaxation_settled": true, "thickest_mixed_layer_angstrom": 0.0, "contact_atoms": 86, "contact_atoms_over_3.6_angstrom_from_the_semiconductors": 60, "structure_from_the_learned_potential": {"lattice_angstrom": [[-3.188, 5.523, 0.0], [-7.971, -2.761, 0.0], [-0.143, 1.079, 37.774]], "species": ["B", "B", "Ni", "Ni", "Ni", "Ni", "Ni", "Ni", "Ni", "Ni", "B", "B", "B", "B", "Ni", "Ni", "Ni", "Ni", "Ni", "Ni", "Ni", "B", "B", "Ni", "B", "Ga", "Ga", "Ga", "Ga", "Ga", "Ga", "N", "N", "N", "N", "N", "N", "Ga", "Ga", "Ga", "Ga", "Ga", "Ga", "N", "N", "N", "N", "N", "N", "Ga", "Ga", "Ga", "Ga", "Ga", "Ga", "N", "N", "N", "N", "N", "N", "Ga", "Ga", "Ga", "Ga", "Ga", "Ga", "N", "N", "N", "N", "N", "N", "Ga", "Ga", "Ga", "Ga", "Ga", "Ga", "N", "N", "N", "N", "N", "N", "Ga", "Ga", "Ga", "Ga", "Ga", "Ga", "N", "N", "N", "N", "N", "N", "Ga", "Ga", "Ga", "Ga", "Ga", "Ga", "N", "N", "N", "N", "N", "N", "Ga", "Ga", "Ga", "Ga", "Ga", "Ga", "N", "N", "N", "N", "N", "N", "Ga", "Ga", "Ga", "Ga", "Ga", "Ga", "N", "N", "N", "N", "N", "N", "B", "B", "B", "Ni", "Ni", "Ni", "Ni", "Ni", "Ni", "Ni", "Ni", "B", "B", "B", "B", "Ni", "Ni", "Ni", "Ni", "Ni", "Ni", "Ni", "Ni", "B", "B", "B", "B", "Ni", "Ni", "Ni", "Ni", "Ni", "Ni", "Ni", "Ni", "B", "B", "B", "B", "Ni", "Ni", "Ni", "Ni", "Ni", "Ni", "Ni", "Ni", "B", "B", "B", "B", "Ni", "Ni", "Ni", "Ni", "Ni", "Ni", "Ni", "Ni", "B", "B"], "cartesian_positions_angstrom": [[-7.856, -2.112, -15.542], [-3.867, -0.731, -15.533], [-4.023, 2.775, -15.357], [-8.01, 1.387, -15.332], [-5.758, -1.73, -15.066], [-5.371, 0.613, -15.055], [-1.725, -0.355, -15.032], [-1.406, 1.974, -15.059], [-10.334, 1.644, -14.847], [-6.344, 3.018, -14.858], [-7.357, -0.434, -14.584], [-3.298, 1.0, -14.532], [-6.787, 1.404, -13.53], [-2.845, 2.776, -13.528], [-3.745, -0.682, -13.364], [-7.74, -2.118, -13.201], [-8.28, 2.744, -12.977], [-4.684, 1.712, -13.011], [-8.712, 0.345, -13.044], [-6.108, -0.376, -12.966], [-4.341, 4.088, -12.944], [-10.176, 1.628, -12.876], [-6.19, 3.05, -12.88], [-2.162, 1.041, -12.842], [-6.349, -1.831, -11.676], [-3.249, 0.012, -10.84], [-3.437, 5.379, -10.85], [-9.542, -0.003, -10.759], [-4.766, 2.775, -10.74], [-6.36, 0.159, -10.708], [-7.819, 2.695, -10.66], [-6.415, -1.896, -10.186], [-1.638, 0.922, -10.062], [-3.167, 3.649, -10.037], [-4.771, 0.945, -10.015], [-6.352, 3.726, -10.016], [-7.962, 0.905, -9.997], [-1.607, 0.918, -8.103], [-3.184, 3.67, -8.093], [-6.364, 3.701, -8.077], [-4.77, 0.926, -8.072], [-7.974, 0.908, -8.056], [-6.39, -1.856, -8.095], [-0.002, -0.002, -7.489], [-7.978, 2.767, -7.486], [-6.37, -0.022, -7.481], [-1.596, 2.751, -7.454], [-4.784, 2.765, -7.449], [-3.186, 0.006, -7.442], [-7.972, 2.764, -5.507], [-6.373, -0.006, -5.504], [-4.783, 2.763, -5.497], [-3.186, 0.002, -5.493], [-9.568, -0.004, -5.5], [-0.001, -0.001, -5.512], [-6.379, -1.845, -4.88], [-7.968, 0.92, -4.885], [-6.381, 3.681, -4.874], [-4.785, 0.919, -4.874], [-3.189, 3.684, -4.875], [-1.589, 0.917, -4.872], [-6.377, -1.841, -2.917], [-7.971, 0.92, -2.917], [-6.377, 3.682, -2.917], [-4.783, 0.92, -2.917], [-3.188, 3.682, -2.917], [-1.594, 0.92, -2.917], [-7.971, 2.761, -2.277], [-6.377, 0.0, -2.277], [-4.783, 2.761, -2.277], [-3.188, 0.0, -2.277], [-9.565, 0.0, -2.277], [0.0, 0.0, -2.277], [-7.971, 2.761, -0.32], [-6.377, 0.0, -0.32], [-4.783, 2.761, -0.32], [-3.188, 0.0, -0.32], [-9.565, 0.0, -0.32], [0.0, 0.0, -0.32], [-6.377, -1.841, 0.32], [-7.971, 0.92, 0.32], [-6.377, 3.682, 0.32], [-4.783, 0.92, 0.32], [-3.188, 3.682, 0.32], [-1.594, 0.92, 0.32], [-6.377, -1.841, 2.277], [-7.971, 0.92, 2.277], [-6.377, 3.682, 2.277], [-4.783, 0.92, 2.277], [-3.188, 3.682, 2.277], [-1.594, 0.92, 2.277], [-7.971, 2.761, 2.917], [-6.377, 0.0, 2.917], [-4.783, 2.761, 2.917], [-3.188, 0.0, 2.917], [-9.565, 0.0, 2.917], [0.0, 0.0, 2.917], [-7.968, 2.766, 4.862], [-6.373, 0.004, 4.863], [-4.781, 2.766, 4.863], [-3.188, 0.0, 4.86], [-9.568, 0.004, 4.861], [0.002, -0.0, 4.868], [-6.373, -1.837, 5.507], [-7.971, 0.923, 5.501], [-6.374, 3.684, 5.524], [-4.776, 0.926, 5.513], [-3.192, 3.678, 5.521], [-1.599, 0.922, 5.498], [-1.61, 0.924, 7.434], [-7.971, 0.923, 7.439], [-6.366, -1.83, 7.449], [-4.766, 0.928, 7.455], [-6.376, 3.688, 7.47], [-3.193, 3.67, 7.468], [-0.008, 0.007, 8.043], [-6.361, 0.02, 8.081], [-9.558, -0.005, 8.095], [-7.968, 2.758, 8.11], [-3.187, -0.0, 8.144], [-4.799, 2.757, 8.162], [-0.073, 0.046, 9.954], [-6.341, 0.113, 10.014], [-7.984, 2.707, 10.052], [-9.487, -0.033, 10.051], [-3.171, 0.043, 10.114], [-4.836, 2.722, 10.118], [-6.42, -1.82, 10.515], [-3.161, 3.724, 10.547], [-7.948, 0.908, 10.719], [-1.574, 0.921, 10.737], [-6.436, 3.692, 10.8], [-4.744, 0.904, 10.849], [-6.462, -1.525, 11.895], [-3.278, 3.624, 11.951], [-6.68, 3.717, 12.277], [-7.67, 0.275, 12.585], [-1.309, 0.968, 12.69], [-3.774, 1.779, 12.702], [-5.08, -0.248, 12.717], [-8.495, 2.867, 13.04], [-4.776, 4.11, 13.075], [-1.978, 3.327, 13.356], [-6.078, 1.984, 13.374], [-3.026, -0.022, 13.417], [-6.951, -1.411, 13.507], [-2.552, 1.637, 14.339], [-6.554, 0.266, 14.377], [-10.668, 2.448, 14.581], [-6.726, 3.872, 14.59], [-8.437, -0.76, 14.782], [-4.474, 0.681, 14.878], [-8.133, 1.58, 14.925], [-4.082, 3.001, 14.948], [-1.819, -0.089, 15.192], [-5.802, -1.473, 15.241], [-5.992, 2.075, 15.405], [-2.002, 3.458, 15.437], [-9.523, 2.386, 16.363], [-5.523, 3.771, 16.355], [-2.483, 1.773, 16.514], [-6.48, 0.4, 16.529], [-3.405, 4.178, 16.858], [-7.392, 2.788, 16.827], [-7.896, -1.779, 16.845], [-3.893, -0.41, 16.858], [-8.781, 0.599, 17.182], [-4.791, 1.983, 17.177], [-1.781, -0.009, 17.321], [-5.768, -1.378, 17.342], [-1.3, 1.699, 18.316], [-5.282, 0.326, 18.322], [-5.447, 3.856, 18.485], [-9.437, 2.48, 18.481], [-3.159, 0.728, 18.788], [-7.152, -0.648, 18.785], [-2.861, 3.046, 18.821], [-6.846, 1.671, 18.812], [-0.576, -0.077, 19.121], [-4.562, -1.457, 19.116], [-4.722, 2.077, 19.295], [-8.712, 0.703, 19.294], [-4.246, 3.777, 20.285], [-8.231, 2.404, 20.287], [-5.206, 0.414, 20.442], [-1.226, 1.792, 20.437], [-6.115, 2.809, 20.744], [-10.096, 1.425, 20.748], [-2.607, -0.384, 20.764], [-6.597, -1.772, 20.747], [-3.516, 1.996, 21.092], [-7.509, 0.625, 21.072], [-4.531, -1.396, 21.217], [-0.539, -0.004, 21.222]]}, "structure_relaxed_in_r2scan": {"lattice_angstrom": [[-3.188, 5.523, 0.0], [-7.971, -2.761, 0.0], [-0.167, 1.139, 37.757]], "species": ["B", "B", "Ni", "Ni", "Ni", "Ni", "Ni", "Ni", "Ni", "Ni", "B", "B", "B", "B", "Ni", "Ni", "Ni", "Ni", "Ni", "Ni", "Ni", "B", "B", "Ni", "B", "Ga", "Ga", "Ga", "Ga", "Ga", "Ga", "N", "N", "N", "N", "N", "N", "Ga", "Ga", "Ga", "Ga", "Ga", "Ga", "N", "N", "N", "N", "N", "N", "Ga", "Ga", "Ga", "Ga", "Ga", "Ga", "N", "N", "N", "N", "N", "N", "Ga", "Ga", "Ga", "Ga", "Ga", "Ga", "N", "N", "N", "N", "N", "N", "Ga", "Ga", "Ga", "Ga", "Ga", "Ga", "N", "N", "N", "N", "N", "N", "Ga", "Ga", "Ga", "Ga", "Ga", "Ga", "N", "N", "N", "N", "N", "N", "Ga", "Ga", "Ga", "Ga", "Ga", "Ga", "N", "N", "N", "N", "N", "N", "Ga", "Ga", "Ga", "Ga", "Ga", "Ga", "N", "N", "N", "N", "N", "N", "Ga", "Ga", "Ga", "Ga", "Ga", "Ga", "N", "N", "N", "N", "N", "N", "B", "B", "B", "Ni", "Ni", "Ni", "Ni", "Ni", "Ni", "Ni", "Ni", "B", "B", "B", "B", "Ni", "Ni", "Ni", "Ni", "Ni", "Ni", "Ni", "Ni", "B", "B", "B", "B", "Ni", "Ni", "Ni", "Ni", "Ni", "Ni", "Ni", "Ni", "B", "B", "B", "B", "Ni", "Ni", "Ni", "Ni", "Ni", "Ni", "Ni", "Ni", "B", "B", "B", "B", "Ni", "Ni", "Ni", "Ni", "Ni", "Ni", "Ni", "Ni", "B", "B"], "cartesian_positions_angstrom": [[-7.831, -2.152, -15.513], [-3.85, -0.781, -15.538], [-4.024, 2.726, -15.369], [-8.015, 1.347, -15.332], [-5.732, -1.773, -15.049], [-5.366, 0.57, -15.038], [-1.706, -0.392, -15.023], [-1.414, 1.936, -15.045], [-10.335, 1.588, -14.826], [-6.342, 2.96, -14.844], [-7.35, -0.481, -14.572], [-3.294, 0.953, -14.541], [-6.791, 1.345, -13.557], [-2.848, 2.713, -13.564], [-3.74, -0.731, -13.376], [-7.709, -2.183, -13.182], [-8.279, 2.705, -12.961], [-4.652, 1.673, -13.01], [-8.69, 0.287, -13.041], [-6.087, -0.423, -12.954], [-4.344, 4.039, -12.951], [-10.155, 1.551, -12.864], [-6.182, 2.988, -12.877], [-2.139, 0.984, -12.849], [-6.375, -1.847, -11.636], [-3.28, 0.034, -10.863], [-3.509, 5.379, -10.913], [-9.543, 0.034, -10.789], [-4.767, 2.787, -10.771], [-6.363, 0.179, -10.733], [-7.795, 2.703, -10.684], [-6.393, -1.869, -10.162], [-1.66, 0.951, -10.068], [-3.175, 3.675, -10.041], [-4.785, 0.966, -10.002], [-6.346, 3.746, -10.015], [-7.957, 0.921, -9.986], [-1.613, 0.934, -8.126], [-3.19, 3.688, -8.112], [-6.366, 3.716, -8.089], [-4.774, 0.942, -8.078], [-7.97, 0.92, -8.063], [-6.392, -1.844, -8.132], [-0.005, 0.016, -7.486], [-7.981, 2.781, -7.477], [-6.37, -0.015, -7.468], [-1.599, 2.768, -7.452], [-4.785, 2.78, -7.438], [-3.187, 0.021, -7.435], [-7.978, 2.771, -5.515], [-6.376, -0.005, -5.51], [-4.786, 2.77, -5.5], [-3.188, 0.009, -5.498], [-9.571, 0.003, -5.507], [-0.003, 0.008, -5.523], [-6.382, -1.84, -4.868], [-7.97, 0.926, -4.876], [-6.384, 3.687, -4.865], [-4.788, 0.925, -4.864], [-3.19, 3.692, -4.867], [-1.592, 0.925, -4.864], [-6.377, -1.841, -2.917], [-7.971, 0.92, -2.917], [-6.377, 3.682, -2.917], [-4.783, 0.92, -2.917], [-3.188, 3.682, -2.917], [-1.594, 0.92, -2.917], [-7.971, 2.761, -2.277], [-6.377, 0.0, -2.277], [-4.783, 2.761, -2.277], [-3.188, 0.0, -2.277], [-9.565, 0.0, -2.277], [0.0, 0.0, -2.277], [-7.971, 2.761, -0.32], [-6.377, 0.0, -0.32], [-4.783, 2.761, -0.32], [-3.188, 0.0, -0.32], [-9.565, 0.0, -0.32], [0.0, 0.0, -0.32], [-6.377, -1.841, 0.32], [-7.971, 0.92, 0.32], [-6.377, 3.682, 0.32], [-4.783, 0.92, 0.32], [-3.188, 3.682, 0.32], [-1.594, 0.92, 0.32], [-6.377, -1.841, 2.277], [-7.971, 0.92, 2.277], [-6.377, 3.682, 2.277], [-4.783, 0.92, 2.277], [-3.188, 3.682, 2.277], [-1.594, 0.92, 2.277], [-7.971, 2.761, 2.917], [-6.377, 0.0, 2.917], [-4.783, 2.761, 2.917], [-3.188, 0.0, 2.917], [-9.565, 0.0, 2.917], [0.0, 0.0, 2.917], [-7.968, 2.762, 4.87], [-6.373, 0.002, 4.873], [-4.783, 2.762, 4.871], [-3.189, -0.003, 4.868], [-9.568, -0.0, 4.87], [0.001, -0.004, 4.875], [-6.372, -1.841, 5.502], [-7.971, 0.921, 5.5], [-6.376, 3.681, 5.518], [-4.775, 0.924, 5.51], [-3.191, 3.676, 5.513], [-1.597, 0.918, 5.496], [-1.602, 0.918, 7.445], [-7.97, 0.922, 7.453], [-6.362, -1.836, 7.456], [-4.762, 0.926, 7.466], [-6.378, 3.684, 7.477], [-3.189, 3.668, 7.473], [0.002, 0.001, 8.047], [-6.36, 0.012, 8.063], [-9.557, -0.009, 8.086], [-7.968, 2.757, 8.113], [-3.179, -0.004, 8.13], [-4.795, 2.762, 8.141], [-0.06, 0.038, 9.972], [-6.336, 0.103, 10.011], [-7.988, 2.704, 10.08], [-9.485, -0.042, 10.059], [-3.17, 0.035, 10.119], [-4.837, 2.727, 10.116], [-6.419, -1.815, 10.54], [-3.156, 3.713, 10.556], [-7.943, 0.892, 10.686], [-1.567, 0.913, 10.722], [-6.438, 3.69, 10.795], [-4.744, 0.915, 10.771], [-6.436, -1.519, 11.933], [-3.259, 3.593, 11.964], [-6.668, 3.706, 12.293], [-7.629, 0.27, 12.584], [-1.354, 0.966, 12.705], [-3.748, 1.781, 12.74], [-5.062, -0.25, 12.758], [-8.46, 2.876, 13.05], [-4.772, 4.103, 13.069], [-1.965, 3.338, 13.372], [-6.057, 1.975, 13.399], [-3.038, -0.035, 13.44], [-6.948, -1.409, 13.53], [-2.547, 1.638, 14.382], [-6.548, 0.26, 14.399], [-10.658, 2.459, 14.597], [-6.708, 3.853, 14.607], [-8.445, -0.75, 14.788], [-4.443, 0.677, 14.902], [-8.128, 1.579, 14.922], [-4.09, 3.002, 14.955], [-1.821, -0.093, 15.192], [-5.794, -1.475, 15.26], [-5.992, 2.055, 15.425], [-1.992, 3.455, 15.455], [-9.502, 2.383, 16.372], [-5.505, 3.781, 16.373], [-2.481, 1.77, 16.524], [-6.48, 0.399, 16.544], [-3.392, 4.184, 16.852], [-7.39, 2.787, 16.829], [-7.893, -1.774, 16.847], [-3.895, -0.417, 16.876], [-8.783, 0.602, 17.188], [-4.794, 1.989, 17.184], [-1.784, -0.008, 17.331], [-5.771, -1.373, 17.362], [-1.285, 1.707, 18.32], [-5.274, 0.334, 18.327], [-5.442, 3.862, 18.488], [-9.431, 2.483, 18.483], [-3.151, 0.737, 18.785], [-7.154, -0.646, 18.792], [-2.873, 3.047, 18.826], [-6.854, 1.672, 18.817], [-0.575, -0.071, 19.122], [-4.561, -1.446, 19.125], [-4.738, 2.074, 19.298], [-8.719, 0.7, 19.299], [-4.252, 3.781, 20.269], [-8.232, 2.414, 20.275], [-5.219, 0.423, 20.441], [-1.231, 1.802, 20.443], [-6.126, 2.817, 20.736], [-10.098, 1.438, 20.735], [-2.624, -0.38, 20.77], [-6.62, -1.766, 20.763], [-3.526, 2.003, 21.083], [-7.521, 0.635, 21.08], [-4.549, -1.39, 21.212], [-0.555, 0.009, 21.218]]}}, {"contact_face": "(110)", "contact_strains_percent": [4.8, 0.1], "area_angstrom2": 61.6, "formula": "B30Ga63N63Ni60", "electron_barrier_eV": 0.29, "hole_barrier_eV": 2.86, "interface_energy_J_per_m2": 2.01, "rough_electron_barrier_at_the_opposite_face_eV": 1.32, "k_mesh": [4, 4, 1], "largest_force_eV_per_angstrom": 0.029, "relaxation_settled": true, "thickest_mixed_layer_angstrom": 0.0, "contact_atoms": 90, "contact_atoms_over_3.6_angstrom_from_the_semiconductors": 60, "structure_from_the_learned_potential": {"lattice_angstrom": [[6.377, 5.523, 0.0], [-7.971, 2.761, 0.0], [2.518, -0.309, 36.812]], "species": ["Ni", "Ni", "Ni", "Ni", "B", "B", "B", "B", "B", "B", "B", "B", "Ni", "Ni", "Ni", "Ni", "Ni", "Ni", "Ni", "Ni", "Ni", "Ni", "Ni", "Ni", "B", "Ga", "Ga", "Ga", "Ga", "Ga", "Ga", "Ga", "N", "N", "N", "N", "N", "N", "N", "Ga", "Ga", "Ga", "Ga", "Ga", "Ga", "Ga", "N", "N", "N", "N", "N", "N", "N", "Ga", "Ga", "Ga", "Ga", "Ga", "Ga", "Ga", "N", "N", "N", "N", "N", "N", "N", "Ga", "Ga", "Ga", "Ga", "Ga", "Ga", "Ga", "N", "N", "N", "N", "N", "N", "N", "Ga", "Ga", "Ga", "Ga", "Ga", "Ga", "Ga", "N", "N", "N", "N", "N", "N", "N", "Ga", "Ga", "Ga", "Ga", "Ga", "Ga", "Ga", "N", "N", "N", "N", "N", "N", "N", "Ga", "Ga", "Ga", "Ga", "Ga", "Ga", "Ga", "N", "N", "N", "N", "N", "N", "N", "Ga", "Ga", "Ga", "Ga", "Ga", "Ga", "Ga", "N", "N", "N", "N", "N", "N", "N", "Ga", "Ga", "Ga", "Ga", "Ga", "Ga", "Ga", "N", "N", "N", "N", "N", "N", "N", "B", "B", "B", "B", "B", "Ni", "Ni", "Ni", "Ni", "Ni", "Ni", "Ni", "Ni", "Ni", "Ni", "Ni", "Ni", "Ni", "Ni", "Ni", "Ni", "B", "B", "B", "B", "B", "B", "B", "B", "Ni", "Ni", "Ni", "Ni", "Ni", "Ni", "Ni", "Ni", "Ni", "Ni", "Ni", "Ni", "Ni", "Ni", "Ni", "Ni", "B", "B", "B", "B", "B", "B", "B", "B", "Ni", "Ni", "Ni", "Ni", "Ni", "Ni", "Ni", "Ni", "Ni", "Ni", "Ni", "Ni"], "cartesian_positions_angstrom": [[-0.472, 1.952, -15.059], [-1.31, 6.062, -15.048], [-4.482, 3.29, -15.051], [2.604, 4.618, -14.986], [-1.065, 3.978, -14.581], [-2.519, 2.631, -14.556], [0.715, 5.443, -14.501], [1.53, 1.226, -14.455], [6.232, 5.334, -14.458], [2.271, 6.751, -14.467], [3.074, 2.632, -14.419], [4.651, 4.002, -14.411], [0.3, 7.443, -13.761], [4.247, 6.046, -13.802], [-2.926, 4.715, -13.758], [1.143, 3.242, -13.388], [-1.25, 2.789, -12.966], [-0.519, 5.104, -12.957], [0.266, 0.979, -12.914], [-3.635, 2.37, -12.87], [-5.239, 4.166, -12.848], [-2.051, 6.955, -12.815], [1.852, 5.634, -12.833], [3.524, 3.759, -12.744], [-0.124, 3.669, -11.61], [-3.138, 5.525, -10.819], [3.177, 5.478, -10.755], [1.801, 2.619, -10.873], [-0.041, 0.017, -10.714], [-4.797, 2.785, -10.736], [0.044, 5.74, -10.748], [-1.922, 2.575, -10.797], [0.11, 3.677, -10.185], [3.223, 3.656, -10.059], [-1.59, 6.455, -10.031], [1.633, 6.479, -10.01], [-3.211, 3.738, -10.016], [-1.647, 0.865, -10.006], [-6.399, 3.65, -10.02], [3.193, 3.675, -8.096], [-3.191, 3.698, -8.076], [-1.6, 6.441, -8.073], [-1.605, 0.906, -8.068], [1.602, 6.446, -8.061], [-6.378, 3.675, -8.074], [0.008, 3.667, -8.142], [-0.001, 5.498, -7.491], [-1.582, 2.765, -7.493], [1.586, 2.764, -7.485], [-4.779, 2.764, -7.444], [-3.191, 5.528, -7.445], [-1.596, 8.28, -7.45], [3.182, 5.509, -7.446], [-4.781, 2.763, -5.493], [-3.189, 5.524, -5.494], [-1.587, 2.764, -5.515], [-0.0, 5.514, -5.514], [0.002, -0.0, -5.496], [1.592, 2.764, -5.513], [3.187, 5.518, -5.494], [-6.377, 3.687, -4.873], [3.184, 3.677, -4.87], [-3.181, 3.678, -4.874], [-1.59, 6.439, -4.874], [-1.595, 0.923, -4.876], [0.001, 3.679, -4.876], [1.588, 6.439, -4.875], [-6.377, 3.682, -2.917], [3.188, 3.682, -2.917], [-3.188, 3.682, -2.917], [-1.594, 6.443, -2.917], [-1.594, 0.92, -2.917], [0.0, 3.682, -2.917], [1.594, 6.443, -2.917], [-4.783, 2.761, -2.277], [-3.188, 5.522, -2.277], [-1.594, 2.761, -2.277], [0.0, 5.522, -2.277], [0.0, 0.0, -2.277], [1.594, 2.761, -2.277], [3.188, 5.522, -2.277], [-4.783, 2.761, -0.32], [-3.188, 5.522, -0.32], [-1.594, 2.761, -0.32], [0.0, 5.522, -0.32], [0.0, 0.0, -0.32], [1.594, 2.761, -0.32], [3.188, 5.522, -0.32], [-6.377, 3.682, 0.32], [3.188, 3.682, 0.32], [-3.188, 3.682, 0.32], [-1.594, 6.443, 0.32], [-1.594, 0.92, 0.32], [0.0, 3.682, 0.32], [1.594, 6.443, 0.32], [-6.377, 3.682, 2.277], [3.188, 3.682, 2.277], [-3.188, 3.682, 2.277], [-1.594, 6.443, 2.277], [-1.594, 0.92, 2.277], [0.0, 3.682, 2.277], [1.594, 6.443, 2.277], [-4.783, 2.761, 2.917], [-3.188, 5.522, 2.917], [-1.594, 2.761, 2.917], [0.0, 5.522, 2.917], [0.0, 0.0, 2.917], [1.594, 2.761, 2.917], [3.188, 5.522, 2.917], [-4.784, 2.765, 4.859], [-3.189, 5.526, 4.857], [-1.597, 2.76, 4.857], [0.002, 5.527, 4.859], [0.002, 0.01, 4.858], [1.598, 2.762, 4.861], [3.194, 5.523, 4.859], [-6.376, 3.684, 5.524], [3.191, 3.683, 5.523], [-3.189, 3.685, 5.514], [-1.599, 6.452, 5.503], [-1.594, 0.922, 5.528], [-0.004, 3.68, 5.5], [1.601, 6.445, 5.507], [-1.599, 6.468, 7.43], [-0.008, 3.68, 7.426], [-3.201, 3.679, 7.445], [1.614, 6.45, 7.44], [3.187, 3.689, 7.46], [-1.593, 0.911, 7.467], [-6.372, 3.685, 7.467], [-0.01, 5.53, 8.038], [1.583, 2.781, 8.106], [-4.776, 2.758, 8.122], [-3.172, 5.522, 8.117], [-1.606, 2.765, 8.117], [3.194, 5.517, 8.139], [0.003, 0.006, 8.146], [0.05, 5.559, 9.935], [-3.136, 5.51, 10.031], [-1.614, 2.755, 10.032], [1.579, 2.747, 10.044], [-4.847, 2.7, 10.083], [3.148, 5.521, 10.094], [-7.903, 2.819, 10.1], [-0.04, 3.736, 10.651], [3.225, 3.64, 10.695], [1.575, 6.4, 10.702], [-6.347, 3.73, 10.709], [-1.597, 0.917, 10.711], [-1.569, 6.476, 10.745], [-3.21, 3.668, 10.776], [-0.183, 4.027, 12.079], [3.295, 3.301, 12.114], [-1.055, 6.364, 12.131], [-3.74, 3.79, 12.154], [-1.606, 0.963, 12.175], [0.908, 5.828, 12.47], [-5.717, 4.29, 12.482], [5.11, 4.439, 12.68], [-1.947, 2.968, 12.701], [-1.187, 5.207, 13.694], [-3.625, 4.949, 13.714], [3.567, 6.262, 13.76], [-0.458, 7.559, 13.754], [-0.405, 1.129, 13.767], [-4.349, 2.587, 13.768], [0.412, 3.419, 13.822], [2.749, 3.978, 13.845], [1.208, 5.77, 14.847], [-6.013, 4.376, 14.852], [-2.811, 7.136, 14.949], [-1.996, 3.009, 14.967], [-0.008, 2.285, 15.484], [-4.0, 3.724, 15.439], [3.186, 5.123, 15.491], [-0.813, 6.428, 15.429], [1.572, 3.688, 15.499], [-2.403, 5.078, 15.45], [-1.611, 0.927, 15.455], [-5.597, 2.311, 15.424], [-0.394, 4.414, 16.025], [-4.414, 5.74, 16.041], [-3.618, 1.627, 16.019], [-7.569, 2.997, 16.013], [1.186, 2.542, 17.192], [-2.813, 3.938, 17.19], [4.37, 5.304, 17.197], [0.381, 6.693, 17.159], [-1.204, 2.076, 17.183], [-5.187, 3.453, 17.164], [1.982, 4.847, 17.185], [-1.996, 6.219, 17.19], [-7.579, 2.981, 18.354], [-3.599, 1.624, 18.358], [-4.383, 5.766, 18.382], [-0.422, 4.396, 18.355], [-1.6, 0.93, 18.901], [-5.589, 2.312, 18.902], [1.612, 3.707, 18.898], [-2.398, 5.079, 18.923], [-0.032, 2.276, 18.884], [-4.003, 3.695, 18.915], [3.177, 5.069, 18.915], [-0.807, 6.45, 18.912], [-2.01, 3.008, 19.437], [-5.986, 4.373, 19.428], [1.179, 5.772, 19.436], [-2.794, 7.144, 19.478], [-0.397, 1.138, 20.617], [-4.389, 2.548, 20.644], [2.781, 3.919, 20.67], [-1.209, 5.311, 20.657], [3.586, 6.229, 20.613], [-0.392, 7.59, 20.645], [0.366, 3.464, 20.547], [-3.587, 4.841, 20.676]]}, "structure_relaxed_in_r2scan": {"lattice_angstrom": [[6.377, 5.523, 0.0], [-7.971, 2.761, 0.0], [2.447, -0.28, 36.788]], "species": ["Ni", "Ni", "Ni", "Ni", "B", "B", "B", "B", "B", "B", "B", "B", "Ni", "Ni", "Ni", "Ni", "Ni", "Ni", "Ni", "Ni", "Ni", "Ni", "Ni", "Ni", "B", "Ga", "Ga", "Ga", "Ga", "Ga", "Ga", "Ga", "N", "N", "N", "N", "N", "N", "N", "Ga", "Ga", "Ga", "Ga", "Ga", "Ga", "Ga", "N", "N", "N", "N", "N", "N", "N", "Ga", "Ga", "Ga", "Ga", "Ga", "Ga", "Ga", "N", "N", "N", "N", "N", "N", "N", "Ga", "Ga", "Ga", "Ga", "Ga", "Ga", "Ga", "N", "N", "N", "N", "N", "N", "N", "Ga", "Ga", "Ga", "Ga", "Ga", "Ga", "Ga", "N", "N", "N", "N", "N", "N", "N", "Ga", "Ga", "Ga", "Ga", "Ga", "Ga", "Ga", "N", "N", "N", "N", "N", "N", "N", "Ga", "Ga", "Ga", "Ga", "Ga", "Ga", "Ga", "N", "N", "N", "N", "N", "N", "N", "Ga", "Ga", "Ga", "Ga", "Ga", "Ga", "Ga", "N", "N", "N", "N", "N", "N", "N", "Ga", "Ga", "Ga", "Ga", "Ga", "Ga", "Ga", "N", "N", "N", "N", "N", "N", "N", "B", "B", "B", "B", "B", "Ni", "Ni", "Ni", "Ni", "Ni", "Ni", "Ni", "Ni", "Ni", "Ni", "Ni", "Ni", "Ni", "Ni", "Ni", "Ni", "B", "B", "B", "B", "B", "B", "B", "B", "Ni", "Ni", "Ni", "Ni", "Ni", "Ni", "Ni", "Ni", "Ni", "Ni", "Ni", "Ni", "Ni", "Ni", "Ni", "Ni", "B", "B", "B", "B", "B", "B", "B", "B", "Ni", "Ni", "Ni", "Ni", "Ni", "Ni", "Ni", "Ni", "Ni", "Ni", "Ni", "Ni"], "cartesian_positions_angstrom": [[-0.441, 1.913, -15.055], [-1.244, 6.039, -15.042], [-4.429, 3.282, -15.052], [2.717, 4.65, -15.024], [-0.925, 3.963, -14.57], [-2.446, 2.627, -14.53], [0.743, 5.34, -14.524], [1.582, 1.222, -14.492], [6.305, 5.324, -14.473], [2.347, 6.742, -14.501], [3.128, 2.615, -14.458], [4.71, 3.984, -14.443], [0.354, 7.424, -13.769], [4.321, 6.039, -13.763], [-2.874, 4.706, -13.752], [1.184, 3.248, -13.64], [-1.183, 2.797, -12.93], [-0.461, 5.096, -12.922], [0.332, 0.972, -12.915], [-3.616, 2.359, -12.882], [-5.198, 4.177, -12.857], [-2.015, 6.941, -12.833], [1.922, 5.608, -12.88], [3.546, 3.748, -12.779], [-0.205, 3.693, -11.515], [-3.129, 5.521, -10.846], [3.155, 5.454, -10.778], [1.819, 2.606, -10.918], [-0.061, 0.032, -10.733], [-4.81, 2.806, -10.783], [0.041, 5.806, -10.78], [-2.019, 2.514, -10.85], [0.152, 3.701, -10.16], [3.225, 3.641, -10.057], [-1.598, 6.47, -10.025], [1.634, 6.5, -10.016], [-3.217, 3.74, -10.013], [-1.672, 0.85, -9.999], [-6.411, 3.652, -10.019], [3.19, 3.677, -8.112], [-3.196, 3.701, -8.092], [-1.61, 6.449, -8.088], [-1.616, 0.907, -8.079], [1.596, 6.454, -8.082], [-6.384, 3.68, -8.091], [0.009, 3.673, -8.157], [-0.007, 5.506, -7.486], [-1.584, 2.769, -7.489], [1.585, 2.768, -7.476], [-4.784, 2.769, -7.438], [-3.196, 5.531, -7.438], [-1.602, 8.287, -7.441], [3.171, 5.512, -7.439], [-4.785, 2.764, -5.499], [-3.193, 5.526, -5.499], [-1.59, 2.766, -5.524], [-0.005, 5.515, -5.523], [-0.004, 0.002, -5.5], [1.588, 2.766, -5.52], [3.18, 5.518, -5.5], [-6.38, 3.689, -4.864], [3.181, 3.679, -4.86], [-3.184, 3.681, -4.866], [-1.592, 6.442, -4.865], [-1.601, 0.926, -4.867], [-0.002, 3.682, -4.867], [1.584, 6.441, -4.866], [-6.377, 3.682, -2.917], [3.188, 3.682, -2.917], [-3.188, 3.682, -2.917], [-1.594, 6.443, -2.917], [-1.594, 0.92, -2.917], [0.0, 3.682, -2.917], [1.594, 6.443, -2.917], [-4.783, 2.761, -2.277], [-3.188, 5.522, -2.277], [-1.594, 2.761, -2.277], [0.0, 5.522, -2.277], [0.0, 0.0, -2.277], [1.594, 2.761, -2.277], [3.188, 5.522, -2.277], [-4.783, 2.761, -0.32], [-3.188, 5.522, -0.32], [-1.594, 2.761, -0.32], [0.0, 5.522, -0.32], [0.0, 0.0, -0.32], [1.594, 2.761, -0.32], [3.188, 5.522, -0.32], [-6.377, 3.682, 0.32], [3.188, 3.682, 0.32], [-3.188, 3.682, 0.32], [-1.594, 6.443, 0.32], [-1.594, 0.92, 0.32], [0.0, 3.682, 0.32], [1.594, 6.443, 0.32], [-6.377, 3.682, 2.277], [3.188, 3.682, 2.277], [-3.188, 3.682, 2.277], [-1.594, 6.443, 2.277], [-1.594, 0.92, 2.277], [0.0, 3.682, 2.277], [1.594, 6.443, 2.277], [-4.783, 2.761, 2.917], [-3.188, 5.522, 2.917], [-1.594, 2.761, 2.917], [0.0, 5.522, 2.917], [0.0, 0.0, 2.917], [1.594, 2.761, 2.917], [3.188, 5.522, 2.917], [-4.784, 2.761, 4.868], [-3.19, 5.522, 4.863], [-1.6, 2.756, 4.863], [0.0, 5.523, 4.867], [-0.0, 0.008, 4.865], [1.596, 2.758, 4.867], [3.194, 5.52, 4.865], [-6.377, 3.682, 5.52], [3.191, 3.68, 5.517], [-3.188, 3.683, 5.514], [-1.599, 6.451, 5.498], [-1.594, 0.921, 5.526], [-0.006, 3.675, 5.496], [1.602, 6.44, 5.5], [-1.6, 6.466, 7.437], [-0.011, 3.67, 7.436], [-3.2, 3.674, 7.461], [1.616, 6.442, 7.446], [3.188, 3.686, 7.467], [-1.595, 0.91, 7.481], [-6.373, 3.683, 7.478], [-0.01, 5.521, 8.012], [1.585, 2.78, 8.097], [-4.78, 2.75, 8.101], [-3.174, 5.52, 8.107], [-1.606, 2.76, 8.127], [3.196, 5.513, 8.134], [0.001, 0.004, 8.137], [0.046, 5.544, 9.922], [-3.134, 5.514, 10.037], [-1.627, 2.754, 10.068], [1.583, 2.748, 10.054], [-4.857, 2.692, 10.081], [3.148, 5.517, 10.112], [-7.907, 2.815, 10.113], [-0.038, 3.73, 10.65], [3.231, 3.641, 10.69], [1.561, 6.386, 10.664], [-6.346, 3.732, 10.674], [-1.6, 0.911, 10.723], [-1.531, 6.458, 10.695], [-3.247, 3.674, 10.727], [-0.146, 4.023, 12.087], [3.327, 3.326, 12.124], [-1.106, 6.411, 12.128], [-3.692, 3.739, 12.148], [-1.604, 0.942, 12.199], [0.892, 5.848, 12.488], [-5.693, 4.282, 12.494], [5.079, 4.451, 12.748], [-1.9, 2.945, 12.745], [-1.189, 5.24, 13.699], [-3.616, 4.92, 13.706], [3.575, 6.249, 13.793], [-0.463, 7.589, 13.738], [-0.406, 1.149, 13.797], [-4.331, 2.564, 13.754], [0.408, 3.445, 13.827], [2.757, 3.96, 13.845], [1.196, 5.79, 14.839], [-5.996, 4.367, 14.841], [-2.794, 7.138, 14.977], [-2.008, 3.022, 14.981], [0.006, 2.3, 15.498], [-4.007, 3.709, 15.443], [3.176, 5.107, 15.504], [-0.789, 6.451, 15.438], [1.577, 3.692, 15.503], [-2.401, 5.079, 15.451], [-1.606, 0.934, 15.482], [-5.592, 2.313, 15.428], [-0.387, 4.419, 16.014], [-4.412, 5.737, 16.021], [-3.614, 1.614, 16.024], [-7.56, 3.018, 16.018], [1.196, 2.542, 17.185], [-2.808, 3.939, 17.182], [4.372, 5.31, 17.191], [0.386, 6.697, 17.16], [-1.198, 2.08, 17.182], [-5.185, 3.456, 17.16], [1.98, 4.85, 17.183], [-1.992, 6.219, 17.177], [-7.576, 2.993, 18.355], [-3.603, 1.632, 18.36], [-4.38, 5.763, 18.356], [-0.419, 4.399, 18.346], [-1.601, 0.933, 18.899], [-5.593, 2.313, 18.894], [1.593, 3.701, 18.879], [-2.388, 5.083, 18.898], [-0.017, 2.298, 18.877], [-4.0, 3.695, 18.891], [3.186, 5.082, 18.892], [-0.8, 6.457, 18.892], [-1.998, 3.001, 19.421], [-5.982, 4.38, 19.422], [1.183, 5.772, 19.426], [-2.797, 7.15, 19.44], [-0.392, 1.157, 20.609], [-4.391, 2.556, 20.622], [2.788, 3.911, 20.604], [-1.206, 5.313, 20.632], [3.577, 6.229, 20.616], [-0.403, 7.595, 20.63], [0.368, 3.477, 20.559], [-3.588, 4.851, 20.619]]}}, {"contact_face": "(112)", "contact_strains_percent": [4.8, 3.6], "area_angstrom2": 61.6, "formula": "B28Ga63N63Ni54", "electron_barrier_eV": 0.33, "hole_barrier_eV": 2.82, "interface_energy_J_per_m2": 1.99, "rough_electron_barrier_at_the_opposite_face_eV": 1.22, "k_mesh": [4, 4, 1], "largest_force_eV_per_angstrom": 0.079, "relaxation_settled": true, "thickest_mixed_layer_angstrom": 0.0, "contact_atoms": 82, "contact_atoms_over_3.6_angstrom_from_the_semiconductors": 50, "structure_from_the_learned_potential": {"lattice_angstrom": [[6.377, 5.523, 0.0], [-7.971, 2.761, 0.0], [1.118, 2.829, 35.641]], "species": ["Ni", "Ni", "B", "Ni", "Ni", "B", "B", "B", "Ni", "Ni", "Ni", "Ni", "B", "B", "B", "B", "Ni", "Ni", "Ni", "Ni", "Ni", "Ni", "Ni", "Ga", "Ga", "Ga", "Ga", "Ga", "Ga", "Ga", "N", "N", "N", "N", "N", "N", "N", "Ga", "Ga", "Ga", "Ga", "Ga", "Ga", "Ga", "N", "N", "N", "N", "N", "N", "N", "Ga", "Ga", "Ga", "Ga", "Ga", "Ga", "Ga", "N", "N", "N", "N", "N", "N", "N", "Ga", "Ga", "Ga", "Ga", "Ga", "Ga", "Ga", "N", "N", "N", "N", "N", "N", "N", "Ga", "Ga", "Ga", "Ga", "Ga", "Ga", "Ga", "N", "N", "N", "N", "N", "N", "N", "Ga", "Ga", "Ga", "Ga", "Ga", "Ga", "Ga", "N", "N", "N", "N", "N", "N", "N", "Ga", "Ga", "Ga", "Ga", "Ga", "Ga", "Ga", "N", "N", "N", "N", "N", "N", "N", "Ga", "Ga", "Ga", "Ga", "Ga", "Ga", "Ga", "N", "N", "N", "N", "N", "N", "N", "Ga", "Ga", "Ga", "Ga", "Ga", "Ga", "Ga", "N", "N", "N", "N", "N", "N", "N", "B", "B", "B", "B", "Ni", "Ni", "Ni", "Ni", "Ni", "Ni", "Ni", "Ni", "B", "Ni", "B", "Ni", "Ni", "B", "B", "Ni", "Ni", "Ni", "Ni", "B", "B", "Ni", "Ni", "B", "B", "Ni", "Ni", "Ni", "Ni", "Ni", "Ni", "B", "B", "Ni", "Ni", "B", "B", "Ni", "Ni", "Ni", "Ni", "Ni", "Ni", "B", "B", "Ni", "Ni", "B", "B", "Ni", "Ni", "Ni", "Ni", "Ni", "Ni"], "cartesian_positions_angstrom": [[0.804, 3.113, -14.786], [0.003, 0.804, -14.791], [-0.97, 4.39, -14.776], [-3.168, 4.492, -14.787], [-3.971, 2.226, -14.716], [-6.141, 2.32, -14.734], [2.955, 2.979, -14.696], [-2.198, 0.978, -14.674], [-1.372, 6.482, -14.331], [2.566, 5.133, -13.612], [-5.531, 3.996, -13.552], [-1.556, 2.715, -13.522], [1.907, 3.232, -13.076], [-2.023, 4.801, -13.116], [-3.17, 1.465, -13.028], [-7.227, 2.675, -13.074], [0.103, 4.614, -13.04], [-3.849, 5.99, -13.032], [0.911, 7.031, -12.943], [4.923, 5.673, -12.938], [0.415, 1.93, -12.624], [-3.492, 3.422, -12.456], [-1.505, 6.487, -12.086], [-1.538, 2.738, -10.857], [3.228, 5.514, -10.855], [1.603, 2.76, -10.698], [-4.866, 2.695, -10.685], [-3.243, 5.516, -10.674], [0.079, 5.481, -10.666], [-0.008, 0.127, -10.653], [-3.184, 3.648, -10.153], [3.164, 3.708, -10.062], [-1.592, 6.467, -10.062], [1.648, 6.397, -10.047], [-1.634, 0.95, -10.042], [-0.007, 3.664, -10.031], [-6.359, 3.693, -9.988], [-3.184, 3.662, -8.126], [3.18, 3.692, -8.095], [-1.61, 0.926, -8.093], [1.614, 6.424, -8.085], [-0.01, 3.671, -8.081], [-1.59, 6.448, -8.082], [-6.372, 3.684, -8.048], [-3.191, 5.51, -7.502], [-4.771, 2.749, -7.471], [0.001, 5.522, -7.47], [-1.604, 2.761, -7.461], [-0.01, 0.002, -7.463], [1.594, 2.767, -7.45], [3.195, 5.514, -7.445], [-4.777, 2.758, -5.506], [-3.189, 5.517, -5.52], [-1.597, 2.763, -5.502], [0.001, 5.523, -5.505], [-0.004, -0.0, -5.501], [1.596, 2.764, -5.496], [3.192, 5.52, -5.494], [-6.376, 3.678, -4.879], [3.194, 3.677, -4.875], [-3.19, 3.683, -4.876], [-1.598, 6.439, -4.882], [-1.594, 0.923, -4.872], [-0.002, 3.682, -4.875], [1.594, 6.441, -4.874], [-6.377, 3.682, -2.917], [3.188, 3.682, -2.917], [-3.188, 3.682, -2.917], [-1.594, 6.443, -2.917], [-1.594, 0.92, -2.917], [0.0, 3.682, -2.917], [1.594, 6.443, -2.917], [-4.783, 2.761, -2.277], [-3.188, 5.522, -2.277], [-1.594, 2.761, -2.277], [0.0, 5.522, -2.277], [0.0, 0.0, -2.277], [1.594, 2.761, -2.277], [3.188, 5.522, -2.277], [-4.783, 2.761, -0.32], [-3.188, 5.522, -0.32], [-1.594, 2.761, -0.32], [0.0, 5.522, -0.32], [0.0, 0.0, -0.32], [1.594, 2.761, -0.32], [3.188, 5.522, -0.32], [-6.377, 3.682, 0.32], [3.188, 3.682, 0.32], [-3.188, 3.682, 0.32], [-1.594, 6.443, 0.32], [-1.594, 0.92, 0.32], [0.0, 3.682, 0.32], [1.594, 6.443, 0.32], [-6.377, 3.682, 2.277], [3.188, 3.682, 2.277], [-3.188, 3.682, 2.277], [-1.594, 6.443, 2.277], [-1.594, 0.92, 2.277], [0.0, 3.682, 2.277], [1.594, 6.443, 2.277], [-4.783, 2.761, 2.917], [-3.188, 5.522, 2.917], [-1.594, 2.761, 2.917], [0.0, 5.522, 2.917], [0.0, 0.0, 2.917], [1.594, 2.761, 2.917], [3.188, 5.522, 2.917], [-4.786, 2.764, 4.862], [-3.184, 5.526, 4.86], [-1.59, 2.76, 4.86], [-0.0, 5.527, 4.857], [-0.001, 0.004, 4.863], [1.594, 2.763, 4.858], [3.19, 5.528, 4.861], [-6.381, 3.686, 5.52], [3.187, 3.683, 5.501], [-3.185, 3.681, 5.501], [-1.588, 6.447, 5.522], [-1.593, 0.922, 5.525], [0.002, 3.688, 5.514], [1.589, 6.442, 5.515], [-3.177, 3.681, 7.43], [3.183, 3.691, 7.432], [0.006, 3.691, 7.446], [1.593, 6.436, 7.45], [-1.589, 6.456, 7.461], [-6.39, 3.683, 7.461], [-1.595, 0.92, 7.472], [-3.192, 5.522, 8.066], [-4.776, 2.763, 8.077], [3.176, 5.52, 8.103], [-1.579, 2.781, 8.109], [1.592, 2.769, 8.117], [-1.596, 8.282, 8.146], [-0.003, 5.518, 8.156], [-3.247, 5.56, 9.979], [-4.804, 2.773, 9.99], [-1.546, 2.746, 10.042], [1.653, 2.78, 10.049], [3.204, 5.484, 10.058], [-0.01, 5.518, 10.086], [-0.047, 0.062, 10.112], [-3.165, 3.701, 10.632], [-1.638, 0.957, 10.666], [-6.356, 3.648, 10.71], [1.598, 6.465, 10.714], [-1.653, 6.422, 10.716], [3.223, 3.682, 10.742], [0.021, 3.677, 10.838], [-3.204, 3.687, 12.045], [-1.844, 6.28, 12.169], [1.616, 6.691, 12.186], [0.285, 3.291, 12.255], [-2.502, 1.241, 12.343], [1.979, 1.934, 12.362], [-6.521, 2.35, 12.39], [3.821, 3.876, 12.654], [-0.103, 5.382, 12.893], [-0.289, 1.685, 13.375], [-4.311, 2.912, 13.374], [-2.516, 4.784, 13.536], [-0.719, 3.64, 13.893], [2.244, 5.866, 13.913], [4.424, 5.708, 13.911], [-1.88, 7.202, 13.919], [1.435, 3.601, 13.931], [-4.775, 5.105, 13.913], [0.408, 7.058, 14.071], [-2.307, 2.33, 14.519], [-6.323, 3.638, 14.554], [3.781, 4.051, 15.028], [-0.229, 5.371, 15.201], [3.385, 6.148, 15.684], [-0.647, 7.484, 15.69], [-3.929, 4.19, 15.589], [-0.002, 2.77, 15.707], [2.18, 2.632, 15.668], [-1.801, 4.025, 15.637], [-0.819, 0.481, 15.67], [-4.787, 1.859, 15.718], [-2.246, 6.097, 16.228], [1.81, 4.729, 16.23], [-6.496, 3.722, 16.881], [-2.488, 2.347, 16.876], [1.123, 3.048, 17.41], [-2.879, 4.425, 17.406], [0.089, 6.576, 17.427], [4.101, 5.207, 17.412], [-1.698, 7.827, 17.4], [2.289, 6.454, 17.435], [3.323, 2.899, 17.378], [-0.714, 4.279, 17.437], [-4.494, 3.039, 17.986], [-0.516, 1.647, 18.046], [-2.368, 6.154, 18.591], [1.606, 4.774, 18.58], [5.187, 5.509, 19.179], [1.231, 6.895, 19.152], [-2.187, 3.529, 19.191], [1.858, 2.134, 19.124], [-3.967, 4.747, 19.164], [-0.023, 3.366, 19.173], [-6.942, 2.593, 19.134], [-2.962, 1.215, 19.165], [-0.39, 5.458, 19.733], [3.597, 4.087, 19.704], [-4.523, 3.06, 20.37], [-0.798, 1.753, 20.423]]}, "structure_relaxed_in_r2scan": {"lattice_angstrom": [[6.377, 5.523, 0.0], [-7.971, 2.761, 0.0], [1.148, 2.828, 35.634]], "species": ["Ni", "Ni", "B", "Ni", "Ni", "B", "B", "B", "Ni", "Ni", "Ni", "Ni", "B", "B", "B", "B", "Ni", "Ni", "Ni", "Ni", "Ni", "Ni", "Ni", "Ga", "Ga", "Ga", "Ga", "Ga", "Ga", "Ga", "N", "N", "N", "N", "N", "N", "N", "Ga", "Ga", "Ga", "Ga", "Ga", "Ga", "Ga", "N", "N", "N", "N", "N", "N", "N", "Ga", "Ga", "Ga", "Ga", "Ga", "Ga", "Ga", "N", "N", "N", "N", "N", "N", "N", "Ga", "Ga", "Ga", "Ga", "Ga", "Ga", "Ga", "N", "N", "N", "N", "N", "N", "N", "Ga", "Ga", "Ga", "Ga", "Ga", "Ga", "Ga", "N", "N", "N", "N", "N", "N", "N", "Ga", "Ga", "Ga", "Ga", "Ga", "Ga", "Ga", "N", "N", "N", "N", "N", "N", "N", "Ga", "Ga", "Ga", "Ga", "Ga", "Ga", "Ga", "N", "N", "N", "N", "N", "N", "N", "Ga", "Ga", "Ga", "Ga", "Ga", "Ga", "Ga", "N", "N", "N", "N", "N", "N", "N", "Ga", "Ga", "Ga", "Ga", "Ga", "Ga", "Ga", "N", "N", "N", "N", "N", "N", "N", "B", "B", "B", "B", "Ni", "Ni", "Ni", "Ni", "Ni", "Ni", "Ni", "Ni", "B", "Ni", "B", "Ni", "Ni", "B", "B", "Ni", "Ni", "Ni", "Ni", "B", "B", "Ni", "Ni", "B", "B", "Ni", "Ni", "Ni", "Ni", "Ni", "Ni", "B", "B", "Ni", "Ni", "B", "B", "Ni", "Ni", "Ni", "Ni", "Ni", "Ni", "B", "B", "Ni", "Ni", "B", "B", "Ni", "Ni", "Ni", "Ni", "Ni", "Ni"], "cartesian_positions_angstrom": [[0.768, 3.112, -14.789], [-0.059, 0.808, -14.789], [-1.016, 4.383, -14.78], [-3.229, 4.503, -14.818], [-4.024, 2.209, -14.74], [-6.185, 2.321, -14.752], [2.922, 2.983, -14.702], [-2.223, 0.982, -14.699], [-1.42, 6.496, -14.334], [2.511, 5.114, -13.655], [-5.598, 3.998, -13.567], [-1.582, 2.718, -13.536], [1.865, 3.226, -13.083], [-2.061, 4.79, -13.178], [-3.179, 1.442, -13.078], [-7.277, 2.675, -13.1], [0.063, 4.629, -13.045], [-3.9, 5.975, -13.02], [0.86, 7.028, -12.964], [4.854, 5.652, -12.944], [0.37, 1.924, -12.608], [-3.554, 3.38, -12.556], [-1.545, 6.471, -12.09], [-1.535, 2.758, -10.864], [3.256, 5.518, -10.855], [1.605, 2.763, -10.727], [-4.829, 2.711, -10.711], [-3.243, 5.508, -10.689], [0.101, 5.497, -10.707], [0.006, 0.134, -10.697], [-3.161, 3.661, -10.106], [3.168, 3.709, -10.06], [-1.574, 6.471, -10.063], [1.67, 6.409, -10.049], [-1.609, 0.961, -10.038], [0.005, 3.682, -10.03], [-6.34, 3.69, -9.996], [-3.174, 3.667, -8.126], [3.184, 3.695, -8.107], [-1.6, 0.93, -8.101], [1.621, 6.431, -8.1], [-0.003, 3.68, -8.094], [-1.583, 6.451, -8.105], [-6.364, 3.686, -8.066], [-3.183, 5.518, -7.491], [-4.764, 2.754, -7.46], [0.008, 5.53, -7.464], [-1.593, 2.764, -7.45], [-0.001, 0.003, -7.46], [1.599, 2.769, -7.446], [3.202, 5.519, -7.441], [-4.774, 2.759, -5.509], [-3.186, 5.52, -5.524], [-1.593, 2.764, -5.504], [0.003, 5.526, -5.511], [-0.0, -0.0, -5.508], [1.598, 2.765, -5.502], [3.194, 5.521, -5.5], [-6.373, 3.68, -4.869], [3.196, 3.679, -4.866], [-3.186, 3.685, -4.867], [-1.595, 6.441, -4.871], [-1.591, 0.923, -4.863], [0.002, 3.685, -4.865], [1.597, 6.442, -4.865], [-6.377, 3.682, -2.917], [3.188, 3.682, -2.917], [-3.188, 3.682, -2.917], [-1.594, 6.443, -2.917], [-1.594, 0.92, -2.917], [0.0, 3.682, -2.917], [1.594, 6.443, -2.917], [-4.783, 2.761, -2.277], [-3.188, 5.522, -2.277], [-1.594, 2.761, -2.277], [0.0, 5.522, -2.277], [0.0, 0.0, -2.277], [1.594, 2.761, -2.277], [3.188, 5.522, -2.277], [-4.783, 2.761, -0.32], [-3.188, 5.522, -0.32], [-1.594, 2.761, -0.32], [0.0, 5.522, -0.32], [0.0, 0.0, -0.32], [1.594, 2.761, -0.32], [3.188, 5.522, -0.32], [-6.377, 3.682, 0.32], [3.188, 3.682, 0.32], [-3.188, 3.682, 0.32], [-1.594, 6.443, 0.32], [-1.594, 0.92, 0.32], [0.0, 3.682, 0.32], [1.594, 6.443, 0.32], [-6.377, 3.682, 2.277], [3.188, 3.682, 2.277], [-3.188, 3.682, 2.277], [-1.594, 6.443, 2.277], [-1.594, 0.92, 2.277], [0.0, 3.682, 2.277], [1.594, 6.443, 2.277], [-4.783, 2.761, 2.917], [-3.188, 5.522, 2.917], [-1.594, 2.761, 2.917], [0.0, 5.522, 2.917], [0.0, 0.0, 2.917], [1.594, 2.761, 2.917], [3.188, 5.522, 2.917], [-4.785, 2.76, 4.867], [-3.182, 5.524, 4.865], [-1.588, 2.758, 4.864], [0.002, 5.524, 4.861], [0.001, 0.002, 4.869], [1.596, 2.761, 4.864], [3.191, 5.526, 4.867], [-6.378, 3.684, 5.516], [3.19, 3.682, 5.497], [-3.183, 3.678, 5.494], [-1.586, 6.445, 5.517], [-1.591, 0.921, 5.522], [0.004, 3.687, 5.512], [1.591, 6.44, 5.513], [-3.173, 3.677, 7.432], [3.186, 3.688, 7.438], [0.009, 3.689, 7.456], [1.596, 6.433, 7.461], [-1.583, 6.452, 7.467], [-6.385, 3.682, 7.468], [-1.591, 0.918, 7.48], [-3.186, 5.518, 8.053], [-4.768, 2.761, 8.07], [3.181, 5.517, 8.096], [-1.578, 2.778, 8.104], [1.598, 2.768, 8.104], [-1.591, 8.28, 8.135], [0.001, 5.517, 8.156], [-3.237, 5.55, 9.977], [-4.793, 2.774, 10.0], [-1.547, 2.744, 10.051], [1.651, 2.772, 10.054], [3.208, 5.477, 10.067], [-0.006, 5.515, 10.109], [-0.033, 0.061, 10.116], [-3.161, 3.703, 10.639], [-1.631, 0.951, 10.64], [-6.348, 3.66, 10.674], [1.608, 6.464, 10.691], [-1.658, 6.422, 10.7], [3.23, 3.672, 10.712], [0.033, 3.658, 10.811], [-3.23, 3.712, 12.064], [-1.848, 6.314, 12.162], [1.56, 6.682, 12.17], [0.261, 3.348, 12.265], [-2.442, 1.16, 12.371], [2.039, 1.923, 12.368], [-6.492, 2.368, 12.433], [3.867, 3.911, 12.656], [-0.107, 5.441, 12.877], [-0.28, 1.726, 13.351], [-4.299, 2.882, 13.355], [-2.51, 4.797, 13.54], [-0.701, 3.672, 13.888], [2.238, 5.88, 13.894], [4.4, 5.679, 13.971], [-1.879, 7.212, 13.914], [1.443, 3.623, 13.912], [-4.767, 5.124, 13.929], [0.389, 7.082, 14.12], [-2.295, 2.315, 14.52], [-6.308, 3.668, 14.552], [3.783, 4.024, 15.039], [-0.207, 5.362, 15.18], [3.39, 6.14, 15.664], [-0.65, 7.499, 15.695], [-3.919, 4.182, 15.575], [0.006, 2.778, 15.685], [2.185, 2.645, 15.654], [-1.796, 4.031, 15.619], [-0.82, 0.485, 15.666], [-4.771, 1.868, 15.709], [-2.223, 6.093, 16.215], [1.817, 4.734, 16.226], [-6.493, 3.726, 16.867], [-2.48, 2.355, 16.87], [1.122, 3.042, 17.397], [-2.884, 4.411, 17.389], [0.1, 6.574, 17.406], [4.1, 5.209, 17.402], [-1.69, 7.83, 17.386], [2.305, 6.458, 17.42], [3.317, 2.892, 17.37], [-0.715, 4.272, 17.431], [-4.499, 3.03, 17.98], [-0.506, 1.645, 18.038], [-2.376, 6.146, 18.564], [1.599, 4.774, 18.568], [5.181, 5.491, 19.142], [1.225, 6.88, 19.132], [-2.198, 3.523, 19.176], [1.849, 2.136, 19.113], [-3.973, 4.756, 19.14], [-0.033, 3.374, 19.169], [-6.939, 2.578, 19.124], [-2.975, 1.199, 19.161], [-0.399, 5.463, 19.72], [3.595, 4.082, 19.7], [-4.549, 3.047, 20.356], [-0.815, 1.741, 20.405]]}}], "notes_on_the_results": {"notes": ["the search could add or remove atoms at the chemical potentials given, as if from a reservoir, and the interface energy includes what that gained; had the two crystals been their only source, with pure elements left over, the same cells would give 2.06 J/m², or less if those elements reacted in turn"]}, "run_times": ["structure search with the learned potential PET-MAD, 3 runs (194 to 216 atoms): 891 to 1,355 s each on 16 vCPUs (AMD EPYC).", "r²SCAN relaxation in our DFT code, 3 runs (194 to 216 atoms): 334 to 406 s each on 16 vCPUs (AMD EPYC).", "r²SCAN single point in our DFT code (194 atoms): 1,642 s on 16 vCPUs (AMD EPYC).", "r²SCAN single point in our DFT code, 2 runs (208 to 216 atoms): 301 to 313 s each on 16 vCPUs (AMD EPYC)."]}